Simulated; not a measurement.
{"fragment": "CHCHCH", "formula": "C3H3", "face": "Rh(100)", "about": "Part of a network of reactions for the thermal atomic layer deposition of Rh on itself. The slab was cut from the crystal at rev-vdW-DF2's lattice (a = 3.811 Å), and is 7.6 Å thick, with its lowest 60% of atoms held. In rev-vdW-DF2 its surface energy is 14% above that of the lowest face that was tried, (111). In rev-vdW-DF2's tests of this slab with Cl, CO and an adatom, a finer k-mesh than the energies' moved an energy of adsorption by up to 0.01 eV (0.6%), a wider cell (where the site was the same) by 0.007 eV (0.4%), and more held layers by 0.02 eV (1.1%), where the percentages are of those energies' mean size.", "method": "Plane-wave PAW DFT. rev-vdW-DF2 made the structures and vibrations, from starts that learned potentials proposed, and r²SCAN+rVV10, optB88-vdW and RPBE are single points on those structures. optB88-vdW is close kin to rev-vdW-DF2, so their agreement shows little, and RPBE has no dispersion, so it binds large fragments too weakly. A star marks what is adsorbed. Each fragment is alone in its cell on a clean face, where a film that grows is crowded and rough. Energies are electronic, with no zero-point energy unless they say so. The slab is Rh80, with its lowest 48 atoms held, in a cell of 1.16 nm² by 25 Å, with a dipole correction. Its k-mesh is 2×2 shifted for structures and 3×3 for energies, which are extrapolated from a Gaussian smearing of 0.2 eV. Each energy had a search for lower electronic states. rev-vdW-DF2's also tested for a magnet, and the other methods have spin only where it found one. Free molecules and solids were relaxed in rev-vdW-DF2 too, in cells and meshes of their own, and each method has one cutoff for them and the slab. Atoms count as bonded within 1.22 times the sum of their covalent radii plus 0.1 Å, and hollows of different stacking aren't told apart. Wavenumbers are with the slab held still, so by the reduced mass the stretch of a bond to one of its atoms is too low, by up to about half where that atom is much the lighter.", "search": "The learned potential PET-MAD relaxed 112 starts, which were made by docking it at random sites. It then tried 64 changes to the lowest. Another learned potential relaxed 144 more starts. DFT relaxed 2 of the proposed structures.", "known_errors": ["Against 9 binding energies of H, O and small molecules on Ru, Rh and Ir, derived from measurements, the mean absolute error was 0.33 eV (29% of the mean size) in rev-vdW-DF2, 0.49 (43%) in r²SCAN+rVV10, 0.33 (29%) in optB88-vdW and 0.29 (25%) in RPBE. In rev-vdW-DF2, all of them were too strong. RPBE's error is mostly that of NH₃ and two alkanes, which it binds too weakly or not at all. In rev-vdW-DF2, 7 differences between them of over 0.2 eV (0.61 on average) were 25% off, and 100% had the right sign. So rev-vdW-DF2 missed our pass mark (0.2 eV and 25%, with differences under 50% off and 85% right in sign). Trends between faces are barely tested. No measured case had a halogen, a precursor or a large ligand, or was on Mo or a compound.", "A random 75 early fragments were searched again, about three times as hard and from another seed. In rev-vdW-DF2 that found a state over 0.1 eV lower (3% of a mean formation energy) in 6 of them, by at most 0.8 eV. The larger ones among them had had about 50 to 65 starts on PET-MAD, where later ones have 112."], "first_starts_that_became_something_else_on_PET-MAD": {"CHCCH* + H*": 10, "CHCHC* + H*": 6, "cyclo[CHCHCH]*": 1}, "formation_energy_eV": {"reaction": "3 CH4(g) → CHCHCH* + 4.5 H2(g)", "rev-vdW-DF2": 2.18, "r²SCAN+rVV10": 2.35, "optB88-vdW": 2.23, "RPBE": 3.37, "range": "1.19 eV, 47% of their mean size (0.17 eV without RPBE)", "signs": "agree"}, "in_rev-vdW-DF2": {"bonded": "C to 2 Rh (×2)", "bonds_to_the_slab_Å": {"C1–Rh(s)": [2.02, 2.07], "C5–Rh(s)": [2.02, 2.07]}, "own_bonds_Å": {"C1–H2": 1.1, "C1–C3": 1.43, "C3–H4": 1.1, "C3–C5": 1.43, "C5–H6": 1.1}, "bader_charge_e": -0.35, "bader_charges_e": {"C1": -0.22, "H2": 0.05, "C3": -0.06, "H4": 0.05, "C5": -0.22, "H6": 0.05}, "work_function_eV": {"clean": 5.37, "with_it": 4.96}, "d_band_centre_of_the_bonded_atoms_when_clean_eV": -1.69, "largest_move_of_a_slab_atom_Å": 0.1, "wavenumbers_cm-1": "125 186 342 357 469 503 601 712 729 873 974 1037 1175 1197 1351 2969 2985 2994", "structure_Å": "C1 0.00 0.00 1.60; H2 0.85 0.04 2.29; C3 -1.26 0.47 2.08; H4 -1.26 1.10 2.98; C5 -2.52 0.00 1.60; H6 -3.37 0.05 2.29; Rh(s) 0.11 1.41 0.09; Rh(s) 0.10 -1.32 0.07; Rh(s) -2.63 1.41 0.09; Rh(s) -2.62 -1.32 0.07"}, "run_times": ["a search for a fragment's poses with the learned potential PET-MAD (86 atoms): 551 s on 16 vCPUs (AMD EPYC).", "relaxations with a learned potential, and not DFT (86 atoms): 19 s on one shared H100.", "rev-vdW-DF2 relaxation of a slab, 3 runs (80 to 86 atoms): 67 to 332 s each on 16 vCPUs (Intel Xeon).", "rev-vdW-DF2 single point on a slab, with a search for lower electronic states, 3 runs (80 to 86 atoms): 36 to 1,534 s each on 16 vCPUs (AMD EPYC, Intel Xeon).", "r²SCAN+rVV10 single point on a slab, with a search for lower electronic states, 2 runs (80 to 86 atoms): 157 to 354 s each on 16 vCPUs (AMD EPYC, Intel Xeon).", "optB88-vdW single point on a slab, with a search for lower electronic states, 2 runs (80 to 86 atoms): 79 to 129 s each on 16 vCPUs (AMD EPYC, Intel Xeon).", "RPBE single point on a slab, with a search for lower electronic states, 2 runs (80 to 86 atoms): 84 to 153 s each on 16 vCPUs (AMD EPYC, Intel Xeon).", "rev-vdW-DF2 force constants of an adsorbate by finite differences in the DFT code (86 atoms): 979 s on 16 vCPUs (Intel Xeon)."]}